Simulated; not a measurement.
{"formula": "Zn(C2NF3)2(AsF6)2", "space_group": "P2_1/c", "property": "orbital make-up of the electronic states", "method": {"name": "r²SCAN+rVV10, with Löwdin's projections of the states", "program": "our DFT code", "known_error": "In our tests on 61 crystals, our DFT code and VASP agreed within 0.05 eV on a centre and 1 point on a share nine times in ten, but another choice of orbitals often changes a share by 10 to 60% of itself, and typically moves a centre by 0.1 eV, or by 0.3 for an early metal's d and 0.7 for a metal's p."}, "notes": ["Our DFT code projects the states on free atoms' orbitals, made orthogonal by Löwdin's method, and our own script averages over energy, so counts and shares are approximate.", "A shell's centre is the mean energy of the middle 80% of its filled states, over all its element's atoms, and its marks are the means around their 10% and 90% points. Its count includes its share of the bonds, so a formally empty shell has one too.", "In our tests against measurement (in arXiv:1505.05245 and arXiv:2007.11150), r²SCAN put the d states of Zn and Cd 1.6 to 3.2 eV too high.", "Energies are from the valence-band top, and states are counted down to −12 eV, or −17 for Zn 3d and As 4s. A shell may have gaps between its marks, so its centre is a mean and needn't be a level. Weight in a distant band can pull a mark far out, and the centre too.", "The shares of the highest filled and the lowest empty state are means over any states that are degenerate with them. Those within 0.3 eV can differ, since a flatter band nearby can outweigh that state.", "The rest of the states lies in shells that aren't named, such as most elements' outer s, or in no orbital, as between the atoms. Most metals' empty p shells aren't projected on, so their neighbours' counts and shares take in part of that weight.", "The remaining notes are on the crystal's structure and ground state.", "The gap of a halide in r²SCAN+rVV10 is typically 25 to 35% too narrow, by our tests."], "caution": "Some of these results are doubtful; see the notes after them.", "structure": {"cell": {"a": 10.945, "b": 6.428, "c": 10.304, "beta": 103.04}, "sites": [["Zn", "2a", 0, 0, 0], ["C", "4e", 0.2604, 0.2073, 0.0823], ["C", "4e", 0.3954, 0.2395, 0.6378], ["As", "4e", 0.1912, 0.7544, 0.2989], ["N", "4e", 0.1594, 0.1581, 0.0385], ["F", "4e", 0.0546, 0.688, 0.3583], ["F", "4e", 0.0869, 0.7227, 0.6384], ["F", "4e", 0.1628, 0.4887, 0.8278], ["F", "4e", 0.2065, 0.4951, 0.263], ["F", "4e", 0.2823, 0.7233, 0.4562], ["F", "4e", 0.3165, 0.6786, 0.7326], ["F", "4e", 0.4189, 0.0513, 0.5976], ["F", "4e", 0.4193, 0.2461, 0.7695], ["F", "4e", 0.4655, 0.1217, 0.093]], "relaxed_in": "r²SCAN+rVV10", "starting_structure": "a calculated one from the Materials Cloud three-dimensional crystals database, as copied in the data set Massive Atomic Diversity"}, "values": {"filled_shells": {"Zn 3d": {"electrons_per_atom": 9.9, "centre_eV": -2.69, "lower_mark_eV": -4.4, "upper_mark_eV": -0.6}, "C 2p": {"electrons_per_atom": 2.0, "centre_eV": -5.03, "lower_mark_eV": -11.0, "upper_mark_eV": -0.9}, "As 4s": {"electrons_per_atom": 0.6, "centre_eV": -8.54, "lower_mark_eV": -8.6, "upper_mark_eV": -8.1}, "As 4p": {"electrons_per_atom": 0.9, "centre_eV": -4.67, "lower_mark_eV": -5.2, "upper_mark_eV": -3.0}, "N 2p": {"electrons_per_atom": 3.6, "centre_eV": -2.28, "lower_mark_eV": -5.2, "upper_mark_eV": -0.6}, "F 2p": {"electrons_per_atom": 5.5, "centre_eV": -2.28, "lower_mark_eV": -6.2, "upper_mark_eV": -0.5}}, "shares_within_0.3_eV_of_the_valence_band_top_percent": {"F 2p": 86, "Zn 3d": 8, "N 2p": 3, "C 2p": 1, "the rest": 2}, "shares_within_0.3_eV_of_the_conduction_band_bottom_percent": {"As 4s": 27, "F 2p": 24, "C 2p": 19, "N 2p": 13, "As 4p": 1, "the rest": 16}, "shares_of_the_highest_filled_state_percent": {"F 2p": 43, "Zn 3d": 32, "N 2p": 13, "C 2p": 2, "the rest": 9}, "shares_of_the_lowest_empty_state_percent": {"As 4s": 36, "F 2p": 28, "C 2p": 4, "N 2p": 3, "As 4p": 1, "the rest": 28}}, "ground_state": {"method": "r²SCAN+rVV10", "program": "our DFT code", "energy_above_hull_meV_per_atom": 150, "magnetic_order": "none"}, "notes_on_the_results": {"notes": ["What a shell has below the lowest energy that is counted, as in the 2s bands of N, O and F, is left out, so its count can be short. That limit may run through a band here, so the marks and centres of C 2p may depend on it."]}, "run_times": {"this_property": ["Our DFT code, r²SCAN+rVV10 single point with density of states (54 atoms, 36 k-points, 324-point k-mesh for the density of states): 4.7 min on 16 vCPUs (AMD EPYC)."]}}